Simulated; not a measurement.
{"formula": "C30H14F10", "space_group": "P-1", "property": "orbital make-up of the electronic states", "method": {"name": "r²SCAN+rVV10, with Löwdin's projections of the states", "program": "our DFT code", "known_error": "In our tests on 61 crystals, our DFT code and VASP agreed within 0.05 eV on a centre and 1 point on a share nine times in ten, but another choice of orbitals often changes a share by 10 to 60% of itself, and typically moves a centre by 0.1 eV, or by 0.3 for an early metal's d and 0.7 for a metal's p."}, "notes": ["Our DFT code projects the states on free atoms' orbitals, made orthogonal by Löwdin's method, and our own script averages over energy, so counts and shares are approximate.", "A shell's centre is the mean energy of the middle 80% of its filled states, over all its element's atoms, and its marks are the means around their 10% and 90% points. Its count includes its share of the bonds, so a formally empty shell has one too.", "Energies are from the valence-band top, and states are counted down to −12 eV. A shell may have gaps between its marks, so its centre is a mean and needn't be a level. Weight in a distant band can pull a mark far out, and the centre too.", "The shares of the highest filled and the lowest empty state are means over any states that are degenerate with them. Those within 0.3 eV can differ, since a flatter band nearby can outweigh that state.", "The rest of the states lies in shells that aren't named, such as most elements' outer s, or in no orbital, as between the atoms."], "caution": "Some of these results are doubtful; see the notes after them.", "values": {"filled_shells": {"C 2p": {"electrons_per_atom": 2.6, "centre_eV": -5.85, "lower_mark_eV": -10.3, "upper_mark_eV": -1.8}, "H 1s": {"electrons_per_atom": 0.7, "centre_eV": -6.59, "lower_mark_eV": -10.6, "upper_mark_eV": -3.8}, "F 2p": {"electrons_per_atom": 5.0, "centre_eV": -7.39, "lower_mark_eV": -10.2, "upper_mark_eV": -4.7}}, "shares_within_0.3_eV_of_the_valence_band_top_percent": {"C 2p": 96, "F 2p": 3, "the rest": 1}, "shares_within_0.3_eV_of_the_conduction_band_bottom_percent": {"C 2p": 95, "F 2p": 2, "the rest": 3}, "shares_of_the_highest_filled_state_percent": {"C 2p": 96, "F 2p": 3, "the rest": 1}, "shares_of_the_lowest_empty_state_percent": {"C 2p": 95, "F 2p": 2, "the rest": 3}}, "structure": {"cell": {"a": 5.953, "b": 7.264, "c": 12.818, "alpha": 79.56, "beta": 83.49, "gamma": 86.35}, "sites": [["C", "2i", 0.0087, 0.0162, 0.1897], ["C", "2i", 0.033, 0.2061, 0.5226], ["C", "2i", 0.0459, 0.5189, 0.7461], ["C", "2i", 0.0536, 0.6777, 0.5591], ["C", "2i", 0.0657, 0.0389, 0.704], ["C", "2i", 0.0671, 0.8499, 0.3691], ["C", "2i", 0.0607, 0.5288, 0.1515], ["C", "2i", 0.0671, 0.3719, 0.3357], ["C", "2i", 0.2258, 0.9645, 0.1514], ["C", "2i", 0.2862, 0.8014, 0.327], ["C", "2i", 0.2863, 0.4692, 0.1257], ["C", "2i", 0.2944, 0.3154, 0.3101], ["C", "2i", 0.365, 0.8565, 0.2208], ["C", "2i", 0.3926, 0.523, 0.0181], ["C", "2i", 0.3999, 0.3613, 0.2083], ["H", "2i", 0.0305, 0.3853, 0.9099], ["H", "2i", 0.2029, 0.1464, 0.5088], ["H", "2i", 0.2197, 0.4708, 0.7281], ["H", "2i", 0.2231, 0.6151, 0.549], ["H", "2i", 0.2852, 0.6087, 0.9637], ["H", "2i", 0.3905, 0.2342, 0.3709], ["H", "2i", 0.426, 0.6867, 0.8078], ["F", "2i", 0.1261, 0.881, 0.8768], ["F", "2i", 0.2765, 0.9825, 0.6711], ["F", "2i", 0.2977, 0.0183, 0.0494], ["F", "2i", 0.4289, 0.6971, 0.3899], ["F", "2i", 0.4261, 0.1948, 0.8158]], "relaxed_in": "r²SCAN+rVV10", "starting_structure": "a measured one from the Crystallography Open Database"}, "ground_state": {"method": "r²SCAN+rVV10", "program": "our DFT code", "energy_above_hull_meV_per_atom": 321, "magnetic_order": "none"}, "notes_on_the_results": {"notes": ["What a shell has below the lowest energy that is counted, as in the 2s bands of N, O and F, is left out, so its count can be short. That limit may run through a band here, so the marks and centres of C 2p, H 1s and F 2p may depend on it.", "The remaining notes are on the crystal's structure and ground state.", "Its volume ends 5% smaller than in the measured structure from which it began. The calculation leaves out thermal and zero-point expansion.", "In our tests on crystals of molecules, so narrow a gap in r²SCAN+rVV10 was typically 25 to 40% narrower than HSE06's, which may itself be too narrow."]}, "run_times": {"this_property": ["Our DFT code, r²SCAN+rVV10 single point with density of states (54 atoms, 60 k-points, 400-point k-mesh for the density of states): 76 s on 16 vCPUs (AMD EPYC)."]}}